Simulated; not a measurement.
{"formula": "FeRu", "space_group": "P4/mmm", "property": "Mössbauer parameters", "of": {"nucleus": "99Ru"}, "method": {"name": "r²SCAN", "program": "dft", "known_error": "In our tests its isomer shifts missed 11 measured ones by 0.06 mm/s on average, of a range of 1.9."}, "notes": ["The parameters are for atoms at rest. Velocities are for the γ ray of 89.4 keV. The coupling is eQVzz, for the excited level's tabulated quadrupole moment Q of +231 mb (Stone, IAEA, INDC(NDS)-0833, 2021).", "The hyperfine field rests on the calculated magnetic order, leaves out its orbital and dipolar parts, which can be as large, and isn't given as a value. In our tests on two oxides, with parallel spins, it was 0.9 and 2.9 times the measured one.", "The isomer shift is against Ru metal, from the density at the nucleus by a straight line that is fitted to the measured shifts of 11 sites. Four of those are complex ions, which we calculated in salts of our own choice. We haven't compared this nucleus's calculated couplings with measured ones.", "The gradients are those of the magnetic state, whose order, uneven filling of the orbitals or slight distortion can give a site a gradient or an asymmetry that the structure's symmetry forbids.", "A range runs over a site's atoms, which the magnetic state makes differ.", "The remaining notes are on the crystal's structure and ground state.", "r²SCAN puts the magnetic metals Cr, Fe and Co too low in energy beside many of their compounds, so one that has been made can seem unstable, most of all where that element is among its competing phases.", "r²SCAN can give a metal moments that are too large, or that the real one lacks, and can choose the wrong order."], "caution": "The crystal's structure or ground state is in some doubt; see the notes after the results.", "values": {"sites": {"Ru": {"isomer_shift_mm_per_s": {"from": -0.19, "to": -0.13}, "quadrupole_coupling_mm_per_s": {"from": 0.07, "to": 0.26}, "Vzz_1e21_V_per_m2": {"from": 0.95, "to": 3.36}, "asymmetry": 0.0, "Vzz_axis": "along c", "contact_hyperfine_field_T": null}}}, "structure": {"cell": {"a": 2.99, "c": 2.918}, "sites": [["Fe", "1a", 0, 0, 0], ["Ru", "1d", 0.5, 0.5, 0.5]], "relaxed_in": "r²SCAN", "starting_structure": "a calculated one from the Open Quantum Materials Database"}, "ground_state": {"method": "r²SCAN", "program": "dft", "energy_above_hull_meV_per_atom": 48, "magnetic_order": "antiferromagnetic"}, "notes_on_the_results": {"notes": ["At Ru the calculation gives a contact hyperfine field of size 0.0 to 60.0 T.", "By Löwdin's projections, Ru's d orbitals hold 7.49 electrons, and dxy + dx²−y² − (dxz + dyz)/2 − dz² is +0.06, with z along the axis of Vzz. These counts move charge from anions to cations, so they compare only between sites with like neighbours, and to about 0.03 electron. A positive imbalance makes Vzz more positive, but uneven p orbitals, which aren't counted, often outweigh it.", "The remaining notes are on the crystal's structure and ground state.", "The crystal's relaxation moved far from the starting structure.", "The crystal's structure is within 0.1 Å of space group Pm-3m.", "The crystal's relaxation began in space group Pmma with 4 atoms in the primitive cell, and ended within 0.03 Å of the higher symmetry of space group P4/mmm.", "A non-collinear magnetic order, of which none was calculated, is likely to be lower.", "The ground state leaves out spin–orbit coupling, which is strong on Ru, and can change or remove the moments, and with them the order and any gap."]}, "run_times": {"this_property": ["r²SCAN single point with electric field gradients, 2 runs (16 atoms, spin-polarised): 46 s (432 k-points) and 59 s (880 k-points) on 16 vCPUs (AMD EPYC).", "r²SCAN single point (16 atoms, 432 k-points, spin-polarised): 37 s on 16 vCPUs (AMD EPYC).", "Together these used 38 vCPU-minutes."]}}